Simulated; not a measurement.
{"formula": "C16H16O4S", "space_group": "P-1", "property": "electric field gradients and quadrupole couplings", "method": {"name": "r²SCAN+rVV10", "program": "dft", "known_error": "In our tests on 74 crystals, 83 quadrupole couplings of various elements lay typically 10% from the measured ones, and within 25% four times in five, though small ones can be far off."}, "notes": ["The gradients are for atoms at rest. Vzz is the tensor's principal value of largest size. A coupling is the size of eQVzz/h, for the isotope's tabulated quadrupole moment Q (Stone, IAEA, INDC(NDS)-0833, 2021). A site's number counts its element's sites in the structure's order.", "Our tests had no ²H. Where water or a CH₃, NH₃ or NH₄ group turns, a measured coupling is an average, and can be far smaller.", "The remaining notes are on the crystal's structure and ground state.", "In a crystal of molecules, the gap in r²SCAN+rVV10 was typically 35 to 45% narrower than by G₀W₀ in our tests."], "caution": "Some of these results are doubtful; see the notes after them.", "values": {"sites": {"C1": {"Vzz_1e21_V_per_m2": 2.55, "asymmetry": 0.53}, "C2": {"Vzz_1e21_V_per_m2": 1.74, "asymmetry": 0.92}, "C3": {"Vzz_1e21_V_per_m2": 0.81, "asymmetry": 0.4}, "C4": {"Vzz_1e21_V_per_m2": 1.12, "asymmetry": 0.57}, "C5": {"Vzz_1e21_V_per_m2": 3.39, "asymmetry": 0.19}, "C6": {"Vzz_1e21_V_per_m2": 2.06, "asymmetry": 0.8}, "C7": {"Vzz_1e21_V_per_m2": 3.01, "asymmetry": 0.12}, "C8": {"Vzz_1e21_V_per_m2": 3.69, "asymmetry": 0.82}, "C9": {"Vzz_1e21_V_per_m2": 3.13, "asymmetry": 0.08}, "C10": {"Vzz_1e21_V_per_m2": 3.46, "asymmetry": 0.05}, "C11": {"Vzz_1e21_V_per_m2": 3.0, "asymmetry": 0.14}, "C12": {"Vzz_1e21_V_per_m2": 3.61, "asymmetry": 0.02}, "C13": {"Vzz_1e21_V_per_m2": 3.27, "asymmetry": 0.26}, "C14": {"Vzz_1e21_V_per_m2": -2.18, "asymmetry": 0.13}, "C15": {"Vzz_1e21_V_per_m2": 2.78, "asymmetry": 0.2}, "C16": {"Vzz_1e21_V_per_m2": 3.13, "asymmetry": 0.08}, "H1": {"Vzz_1e21_V_per_m2": 2.73, "asymmetry": 0.02, "isotope": "2H", "quadrupole_coupling_size_MHz": 0.188, "highest_NQR_line_MHz": 0.142}, "H2": {"Vzz_1e21_V_per_m2": 2.79, "asymmetry": 0.02, "isotope": "2H", "quadrupole_coupling_size_MHz": 0.193, "highest_NQR_line_MHz": 0.146}, "H3": {"Vzz_1e21_V_per_m2": 2.81, "asymmetry": 0.03, "isotope": "2H", "quadrupole_coupling_size_MHz": 0.194, "highest_NQR_line_MHz": 0.147}, "H4": {"Vzz_1e21_V_per_m2": 2.86, "asymmetry": 0.05, "isotope": "2H", "quadrupole_coupling_size_MHz": 0.198, "highest_NQR_line_MHz": 0.151}, "H5": {"Vzz_1e21_V_per_m2": 2.88, "asymmetry": 0.06, "isotope": "2H", "quadrupole_coupling_size_MHz": 0.199, "highest_NQR_line_MHz": 0.152}, "H6": {"Vzz_1e21_V_per_m2": 2.81, "asymmetry": 0.03, "isotope": "2H", "quadrupole_coupling_size_MHz": 0.194, "highest_NQR_line_MHz": 0.147}, "H7": {"Vzz_1e21_V_per_m2": 2.88, "asymmetry": 0.05, "isotope": "2H", "quadrupole_coupling_size_MHz": 0.199, "highest_NQR_line_MHz": 0.152}, "H8": {"Vzz_1e21_V_per_m2": 2.71, "asymmetry": 0.03, "isotope": "2H", "quadrupole_coupling_size_MHz": 0.187, "highest_NQR_line_MHz": 0.142}, "H9": {"Vzz_1e21_V_per_m2": 2.88, "asymmetry": 0.07, "isotope": "2H", "quadrupole_coupling_size_MHz": 0.199, "highest_NQR_line_MHz": 0.153}, "H10": {"Vzz_1e21_V_per_m2": 2.85, "asymmetry": 0.05, "isotope": "2H", "quadrupole_coupling_size_MHz": 0.197, "highest_NQR_line_MHz": 0.15}, "H11": {"Vzz_1e21_V_per_m2": 2.64, "asymmetry": 0.02, "isotope": "2H", "quadrupole_coupling_size_MHz": 0.182, "highest_NQR_line_MHz": 0.137}, "H12": {"Vzz_1e21_V_per_m2": 2.28, "asymmetry": 0.17, "isotope": "2H", "quadrupole_coupling_size_MHz": 0.158, "highest_NQR_line_MHz": 0.125}, "H13": {"Vzz_1e21_V_per_m2": 2.85, "asymmetry": 0.07, "isotope": "2H", "quadrupole_coupling_size_MHz": 0.197, "highest_NQR_line_MHz": 0.151}, "H14": {"Vzz_1e21_V_per_m2": 2.85, "asymmetry": 0.06, "isotope": "2H", "quadrupole_coupling_size_MHz": 0.197, "highest_NQR_line_MHz": 0.151}, "H15": {"Vzz_1e21_V_per_m2": 2.84, "asymmetry": 0.04, "isotope": "2H", "quadrupole_coupling_size_MHz": 0.196, "highest_NQR_line_MHz": 0.149}, "H16": {"Vzz_1e21_V_per_m2": 2.9, "asymmetry": 0.06, "isotope": "2H", "quadrupole_coupling_size_MHz": 0.2, "highest_NQR_line_MHz": 0.153}, "O1": {"Vzz_1e21_V_per_m2": 11.9, "asymmetry": 0.12, "Vzz_axis": "towards a neighbouring S", "isotope": "17O", "quadrupole_coupling_size_MHz": 7.35, "highest_NQR_line_MHz": 2.2}, "O2": {"Vzz_1e21_V_per_m2": 12.6, "asymmetry": 0.16, "Vzz_axis": "at 46° to the line to its nearest atom, an H", "isotope": "17O", "quadrupole_coupling_size_MHz": 7.8, "highest_NQR_line_MHz": 2.33}, "O3": {"Vzz_1e21_V_per_m2": 12.2, "asymmetry": 0.15, "Vzz_axis": "towards a neighbouring S", "isotope": "17O", "quadrupole_coupling_size_MHz": 7.53, "highest_NQR_line_MHz": 2.25}, "O4": {"Vzz_1e21_V_per_m2": -13.0, "asymmetry": 0.44, "Vzz_axis": "at 86° to its shortest bond (to C)", "isotope": "17O", "quadrupole_coupling_size_MHz": 8.03, "highest_NQR_line_MHz": 2.33}, "S": {"Vzz_1e21_V_per_m2": -1.34, "asymmetry": 0.5, "isotope": "33S", "quadrupole_coupling_size_MHz": 2.25, "highest_NQR_line_MHz": 1.17}}}, "structure": {"cell": {"a": 7.185, "b": 7.435, "c": 14.144, "alpha": 96.5, "beta": 90.2, "gamma": 116.25}, "sites": [["C", "2i", 0.0221, 0.0632, 0.1809], ["C", "2i", 0.0222, 0.844, 0.892], ["C", "2i", 0.0435, 0.3719, 0.8099], ["C", "2i", 0.0911, 0.2478, 0.7291], ["C", "2i", 0.1402, 0.3185, 0.0727], ["C", "2i", 0.1445, 0.0913, 0.7671], ["C", "2i", 0.2292, 0.1333, 0.2129], ["C", "2i", 0.2348, 0.9122, 0.9354], ["C", "2i", 0.2517, 0.6221, 0.392], ["C", "2i", 0.2938, 0.6004, 0.485], ["C", "2i", 0.3443, 0.3873, 0.1068], ["C", "2i", 0.3893, 0.2917, 0.1761], ["C", "2i", 0.3533, 0.1447, 0.5183], ["C", "2i", 0.3988, 0.1219, 0.6105], ["C", "2i", 0.4053, 0.7625, 0.3434], ["C", "2i", 0.4903, 0.7162, 0.5296], ["H", "2i", 0.0383, 0.8246, 0.3248], ["H", "2i", 0.0964, 0.7203, 0.1554], ["H", "2i", 0.024, 0.4955, 0.7842], ["H", "2i", 0.1038, 0.3908, 0.0182], ["H", "2i", 0.0993, 0.5267, 0.3575], ["H", "2i", 0.1711, 0.4396, 0.8647], ["H", "2i", 0.1728, 0.4887, 0.5214], ["H", "2i", 0.2245, 0.3477, 0.6926], ["H", "2i", 0.2672, 0.0647, 0.2688], ["H", "2i", 0.1983, 0.0561, 0.4853], ["H", "2i", 0.2895, 0.1662, 0.8111], ["H", "2i", 0.4002, 0.841, 0.0153], ["H", "2i", 0.3743, 0.7817, 0.271], ["H", "2i", 0.4672, 0.5144, 0.079], ["H", "2i", 0.5476, 0.3387, 0.2027], ["H", "2i", 0.4767, 0.3036, 0.3986], ["O", "2i", 0.0182, 0.8396, 0.6051], ["O", "2i", 0.2552, 0.7798, 0.9836], ["O", "2i", 0.2814, 0.8216, 0.7139], ["O", "2i", 0.3805, 0.08, 0.93], ["S", "2i", 0.2005, 0.942, 0.6702]], "relaxed_in": "r²SCAN+rVV10", "starting_structure": "a measured one from the Crystallography Open Database"}, "ground_state": {"method": "r²SCAN+rVV10", "program": "dft", "energy_above_hull_meV_per_atom": 175, "magnetic_order": "none"}, "notes_on_the_results": {"notes": ["By Löwdin's projections, O2's p orbital along the axis of Vzz holds 1.36 electrons, and the two across it 1.73 each on average; O3's p orbital along the axis of Vzz holds 1.45 electrons, and the two across it 1.76 each on average; O4's p orbital along the axis of Vzz holds 1.80 electrons, and the two across it 1.50 each on average. These counts move charge from anions to cations, so they compare only between sites with like neighbours, and to about 0.03 electron. In our tests such counts followed large changes of a gradient, but not always those of about 10%.", "Where the asymmetry is near 1, Vzz's sign and axis say little.", "The remaining notes are on the crystal's structure and ground state.", "Its volume ends 8% smaller than in the measured structure from which it began. The calculation leaves out thermal and zero-point expansion."]}, "run_times": {"this_property": ["r²SCAN+rVV10 single point with electric field gradients (74 atoms, 72 k-points): 38 s on 16 vCPUs (Intel Xeon).", "r²SCAN+rVV10 single point (74 atoms, 72 k-points): 1.9 min on 16 vCPUs (Intel Xeon).", "Together these used 41 vCPU-minutes."]}}